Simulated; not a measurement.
{"case": "As in place of Ge at the interface of NiGe(001) on Ge(001)", "method": "The results below are calculated by density functional theory, and not measured. Each follows the name of its functional. The learned potential PET-MAD relaxed 308 starting structures. From its lowest and displacements of the best, r²SCAN in our DFT code (PAW, 500 eV, Gaussian smearing of 0.1 eV) relaxed 30 to 0.02 eV/Å on a shifted 3×2 k-mesh, and gave the listed sites' values on 5×4. The slab has a dipole correction. Its two ends are held, at the distance that PET-MAD's relaxation or else the clean cell gave, unless r²SCAN's stress across it was over 0.3 GPa and so reset that. HSE06, also in our DFT code, ran on the whole cell at r²SCAN's structures. Its value is its difference from r²SCAN on 2×2, added to r²SCAN's. Taking that on 2×2 with another shift instead moves the energies and shifts that are given by up to 0.03 eV. For 3 of HSE06's sites our DFT code warned that a state with a gap or unpaired electrons might lie lower, which wasn't pursued. Band edges are the bulk crystal's in the same functional, placed in the cell by the potential at its atoms. A site has spin only where a moment is given. Nothing has spin–orbit coupling.", "check_against_measurements": "This method failed its check against measurements: r²SCAN missed 14 segregation and partition energies at silicides and germanides by 0.46 eV (root mean square), against 0.28 eV for guessing zero, though nearly all of those rest on one study each and about half weren't at equilibrium. Its shifts at the lowest site missed 22 measured changes in the effective barrier, mostly at unknown densities of dopant, by 0.26 eV, against 0.29 eV for guessing no change, and had the right sign for only 11 of the 15 that were 0.1 eV or more. No measurement tested the segregation energy from the semiconductor's interior, which site is lowest, the barriers themselves, or any value in HSE06 or at the lower density.", "numerical_checks": "In 24 cases at contacts, r²SCAN single points in VASP came within 0.08 eV of our DFT code's for one segregation energy each and any shift, and a finer k-mesh moved those by up to 0.04 eV. A longer search found no lower site for that energy but for a form of Se in Si that only a dense sheet can take. A slab thinner by a fifth moved four dopants' energies at one contact by up to 0.07 eV from the semiconductor's interior and 0.13 eV from the metal's.", "limits": "This is one ordered interface at 0 K, with one dopant atom in each cell. It has no steps, dislocations, vacancies, clusters or second phases, which can dominate a real sample, and nothing tests whether so much of the dopant would dissolve.", "interface": "Calculated figures here are r²SCAN's, unless another method is named. NiGe (MnP type, space group Pnma, with a = 5.31, b = 3.45 and c = 5.80 Å before straining) is laid with its (001) face on Ge(001), and its [2 1 0] direction along the semiconductor's [0 1 0]. The semiconductor has r²SCAN's own lattice, and the contact is strained to fit it, by +1.7% along that direction and +3.8% across it, with a shear strain of 0.8%. That leaves it under a mean tension of 3.8 GPa, which a relaxed film lacks. That stress lowers a dopant's energy inside the contact by about 0.12 eV for each 5 Å³ that it adds, and does the opposite for one that shrinks the crystal. This orientation was picked because it fits a small cell, and needn't be the one in which a real film grows. The Ge ends in a plane of 5 Ge (a whole one has 6), with 1 bond between those atoms. The next plane has 1 Ni, and the one over it 1 Ge. At the interface, 1 Ni lies off the contact's own sites, and is counted with it. The bonds from the semiconductor to the contact, up to 1.2 times the sum of the covalent radii, are 7 Ge–Ni of 2.35 to 2.53 Å and 5 Ge–Ge of 2.43 to 2.80 Å. The slab has 30 Å of the semiconductor under 17 Å of the contact. The contact's far face is held on the strained crystal's sites, and is bare. Hydrogen closes every bond of the semiconductor's far face. In r²SCAN the Fermi level lies in or close to the valence band, so carriers bend the bands, by 0.06 eV between a depth of 8 Å and where the barrier is read. A test of whether the clean slab would keep a magnetic moment gave no result. The learned potential PET-MAD searched over where each crystal ends and how the two lie, with single atoms of Ni and Ge added or removed, and r²SCAN relaxed 10 of its lowest structures. The lowest of those was taken. Short anneals with that potential then found no lower arrangement of the same atoms. The search may have missed a lower structure, and kept only abrupt ones, so any mixing or further reaction of the two crystals is left out. The structure wasn't compared with a measured one.", "definitions": "The segregation energy is that of the cell with As on the lowest site found at the interface, less that with it on the lowest found in one side's interior, both in place of Ge. It is negative where the dopant prefers the interface, which reaches from about 3.7 Å under the boundary to 3.6 Å over it. The boundary is the height at which Ge, below, meets NiGe. The energies in sites count from that lowest site at the interface. Every cell is neutral and has one dopant, so in an interior too the dopants form a sheet. Its carriers can pass to the other side, 1 to 2 nm away, so that reference isn't a bulk crystal's at a set Fermi level. The shift is the doped cell's barrier for electrons less the clean cell's, from the electrostatic potential at the deep atoms of each side, so that it includes any band bending in the first 1 to 2 nm. The barrier for holes changes by as much the other way. A barrier lies between the Fermi level and a band edge of bulk Ge, and is negative where the Fermi level is in that band. As was also tried in place of Ni or as an interstitial, with DFT only where the potential put that near the lowest. Sites that replace different atoms are compared at the chemical potentials that the crystals Ge and NiGe set.", "warnings": ["HSE06 had a coarse k-mesh here, on which other contacts' shifts were up to about 0.1 eV off.", "In r²SCAN the fit leaves NiGe under a mean tension of 3.8 GPa, which can move a misfitting dopant's energy there by tenths of an eV from a relaxed film's.", "There is no value at a lower density, so how far the results are from a lone dopant's is untested.", "Some of these results are doubtful; see the notes after them."], "dopant_density_in_1e14_per_cm2": 1.03, "segregation_energy_eV": {"from the interior of Ge": {"r2SCAN": -1.01, "HSE06": -1.05}, "from the interior of NiGe": {"r2SCAN": -0.51, "HSE06": -0.6}}, "electron_barrier_shift_eV": {"r2SCAN": -0.04, "HSE06": -0.09}, "lowest_site_at_the_interface": {"relaxed_in": "r2SCAN", "place": "the first atomic layer of Ge", "sort": "in place of Ge", "height_over_the_boundary_A": -0.4, "neighbours": "1 Ni at 2.35 Å and 3 Ge at 2.48 to 2.54 Å", "replaces_atom": 138}, "partition_energy_eV": {"inside NiGe less inside Ge": {"r2SCAN": -0.51, "HSE06": -0.45}}, "barriers_eV": {"r2SCAN": {"clean": {"for electrons": 0.38, "for holes": -0.03}, "doped": {"for electrons": 0.34, "for holes": 0.01}}, "HSE06": {"clean": {"for electrons": 0.73, "for holes": 0.01}, "doped": {"for electrons": 0.64, "for holes": 0.1}}}, "sites": [{"relaxed_in": "r2SCAN", "place": "the interior of Ge", "sort": "in place of Ge", "height_over_the_boundary_A": -14.4, "neighbours": "4 Ge at 2.50 to 2.51 Å", "replaces_atom": 77, "counts_as_the_interface": false, "energy_eV": {"r2SCAN": 1.01, "HSE06": 1.05}, "raises_the_upper_ends_levels_against_the_lowers_by_eV": {"r2SCAN": 0.64}}, {"relaxed_in": "r2SCAN", "place": "the seventh atomic layer of Ge", "sort": "in place of Ge", "height_over_the_boundary_A": -8.7, "neighbours": "4 Ge at 2.49 to 2.51 Å", "replaces_atom": 81, "counts_as_the_interface": false, "energy_eV": {"r2SCAN": 0.79}, "raises_the_upper_ends_levels_against_the_lowers_by_eV": {"r2SCAN": 0.53}}, {"relaxed_in": "r2SCAN", "place": "the third atomic layer of Ge", "sort": "in place of Ge", "height_over_the_boundary_A": -3.1, "neighbours": "4 Ge at 2.44 to 2.51 Å", "replaces_atom": 124, "counts_as_the_interface": true, "energy_eV": {"r2SCAN": 0.32, "HSE06": 0.28}, "electron_barrier_shift_eV": {"r2SCAN": -0.14, "HSE06": -0.24}}, {"relaxed_in": "r2SCAN", "place": "the second atomic layer of Ge", "sort": "in place of Ge", "height_over_the_boundary_A": -1.8, "neighbours": "4 Ge at 2.46 to 2.51 Å", "replaces_atom": 125, "counts_as_the_interface": true, "energy_eV": {"r2SCAN": 0.19}, "electron_barrier_shift_eV": {"r2SCAN": -0.08}}, {"relaxed_in": "r2SCAN", "place": "the second atomic layer of Ge", "sort": "in place of Ge", "height_over_the_boundary_A": -1.5, "neighbours": "1 Ni at 2.42 Å and 3 Ge at 2.47 to 2.54 Å", "replaces_atom": 119, "counts_as_the_interface": true, "energy_eV": {"r2SCAN": 0.13, "HSE06": 0.11}, "electron_barrier_shift_eV": {"r2SCAN": -0.07, "HSE06": -0.13}}, {"relaxed_in": "r2SCAN", "place": "the first atomic layer of Ge", "sort": "in place of Ge", "height_over_the_boundary_A": -0.6, "neighbours": "4 Ge at 2.44 to 2.59 Å", "replaces_atom": 144, "counts_as_the_interface": true, "energy_eV": {"r2SCAN": 0.13}, "electron_barrier_shift_eV": {"r2SCAN": -0.05}}, {"relaxed_in": "r2SCAN", "place": "the first atomic layer of Ge", "sort": "in place of Ge", "height_over_the_boundary_A": -0.4, "neighbours": "1 Ni at 2.35 Å and 3 Ge at 2.48 to 2.54 Å", "replaces_atom": 138, "counts_as_the_interface": true, "energy_eV": {"r2SCAN": 0.0, "HSE06": 0.0}, "electron_barrier_shift_eV": {"r2SCAN": -0.04, "HSE06": -0.09}}, {"relaxed_in": "r2SCAN", "place": "the interior of NiGe", "sort": "in place of Ge", "height_over_the_boundary_A": 8.8, "neighbours": "6 Ni at 2.31 to 2.50 Å", "replaces_atom": 253, "counts_as_the_interface": false, "energy_eV": {"r2SCAN": 0.51, "HSE06": 0.6}}, {"relaxed_in": "r2SCAN", "place": "the interior of NiGe", "sort": "in place of Ge", "height_over_the_boundary_A": 9.8, "neighbours": "6 Ni at 2.31 to 2.49 Å", "replaces_atom": 259, "counts_as_the_interface": false, "energy_eV": {"r2SCAN": 0.53}}], "change_in_an_electrons_potential_energy": {"about": "In r²SCAN, with the dopant on that lowest site: the median over the other atoms in slices of 4 Å, against the deep atoms of Ge.", "height_over_the_boundary_A": [-29, -26, -21, -18, -14, -10, -6, -2, 2, 6, 10, 14, 17], "eV": [0.0, 0.0, 0.0, 0.0, -0.01, -0.01, -0.03, -0.04, 0.03, 0.03, 0.04, 0.04, 0.04]}, "structures": {"about": "Cartesian positions in Å, both relaxed in r²SCAN. The doped one has the lowest site at the interface, and began from PET-MAD's relaxed structure. Atoms count from 1.", "cell": [[4.013, 8.0261, 0.0], [-8.0261, 8.0261, 0.0], [0.0, 0.0, 61.3944]], "boundary_z": 37.74, "held_atoms": [1, 2, 8, 9, 15, 16, 22, 23, 29, 30, 36, 37, 43, 44, 45, 46, 47, 48, 49, 50, 51, 52, 53, 54, 198, 199, 200, 201, 214, 215, 216, 217, 230, 231, 232, 233, 246, 247, 248, 249, 262, 263, 264, 265], "clean": ["Ge -0.010 2.310 7.882", "Ge -2.016 13.998 9.213", "Ge -6.029 7.983 10.627", "Ge -0.009 12.046 12.042", "Ge -4.022 6.026 13.460", "Ge 1.998 10.033 14.879", "Ge -2.014 4.014 16.298", "Ge -0.009 6.323 7.883", "Ge -6.029 9.985 9.212", "Ge -6.029 11.995 10.627", "Ge -4.022 8.033 12.042", "Ge -4.022 10.040 13.460", "Ge -2.015 6.020 14.878", "Ge -2.014 8.026 16.297", "Ge -0.010 10.336 7.882", "Ge 1.997 5.971 9.213", "Ge 1.997 7.983 10.627", "Ge -4.022 12.046 12.042", "Ge -4.022 14.052 13.460", "Ge -2.015 10.033 14.879", "Ge -2.014 12.040 16.298", "Ge -4.023 6.323 7.883", "Ge 1.997 9.985 9.212", "Ge -2.016 3.969 10.627", "Ge 4.004 8.033 12.042", "Ge -0.009 2.014 13.460", "Ge -2.015 14.046 14.878", "Ge -6.028 8.026 16.297", "Ge -4.023 10.336 7.882", "Ge -2.016 5.972 9.213", "Ge -2.016 7.983 10.627", "Ge -0.009 4.020 12.042", "Ge -0.009 6.026 13.460", "Ge -6.028 10.033 14.879", "Ge 1.999 4.014 16.298", "Ge -4.023 14.349 7.883", "Ge -2.016 9.985 9.213", "Ge -2.016 11.995 10.627", "Ge -0.009 8.033 12.042", "Ge -0.009 10.040 13.460", "Ge 1.998 6.020 14.878", "Ge 1.999 8.026 16.297", "H -0.009 3.816 7.617", "H -0.009 1.657 6.500", "H -0.009 5.671 6.500", "H -0.009 7.829 7.618", "H -0.009 11.842 7.617", "H -0.010 9.683 6.500", "H -4.023 7.829 7.619", "H -4.023 5.671 6.500", "H -4.023 11.842 7.617", "H -4.022 9.683 6.500", "H -4.022 13.697 6.500", "H -4.022 15.855 7.619", "Ge 4.005 8.026 17.717", "Ge -0.008 2.006 19.136", "Ge -2.013 14.047 20.558", "Ge -6.026 8.028 21.979", "Ge -0.006 12.037 23.392", "Ge -4.023 6.017 24.809", "Ge 2.003 10.033 26.246", "Ge -2.017 4.018 27.666", "Ge 4.008 8.020 29.077", "Ge -0.008 4.014 17.718", "Ge -0.007 6.021 19.138", "Ge -6.027 10.032 20.555", "Ge 2.000 4.011 21.974", "Ge -4.019 8.030 23.399", "Ge -4.017 10.037 24.821", "Ge -2.018 6.011 26.226", "Ge -2.010 8.018 27.635", "Ge -0.011 4.024 29.090", "Ge -0.007 8.026 17.716", "Ge -0.007 10.032 19.135", "Ge 2.000 6.021 20.558", "Ge 2.001 8.027 21.979", "Ge -4.018 12.037 23.392", "Ge -4.019 14.041 24.811", "Ge -2.006 10.039 26.237", "Ge -2.008 12.048 27.661", "Ge -0.006 7.999 29.053", "Ge -0.008 12.040 17.718", "Ge -4.020 6.021 19.138", "Ge 1.999 10.032 20.556", "Ge -2.013 4.013 21.973", "Ge 4.007 8.028 23.401", "Ge -0.005 2.011 24.821", "Ge -2.014 14.047 26.232", "Ge -6.029 8.028 27.648", "Ge -0.009 12.045 29.094", "Ge -4.021 8.026 17.716", "Ge -4.020 10.032 19.136", "Ge -2.013 6.022 20.557", "Ge -2.012 8.028 21.979", "Ge -0.007 4.011 23.392", "Ge -0.006 6.014 24.814", "Ge -6.025 10.042 26.243", "Ge 2.004 4.020 27.674", "Ge -4.014 8.033 29.049", "Ge -4.021 12.040 17.718", "Ge -4.020 14.047 19.138", "Ge -2.013 10.031 20.554", "Ge -2.012 12.036 21.973", "Ge -0.005 8.026 23.400", "Ge -0.001 10.035 24.819", "Ge 2.002 6.010 26.231", "Ge 2.007 8.012 27.649", "Ge -4.007 12.050 29.091", "Ge -0.029 2.004 30.486", "Ge -5.980 6.053 31.944", "Ge -6.013 8.086 33.363", "Ge -0.015 12.008 34.835", "Ge -4.318 6.027 36.215", "Ge -1.775 1.861 37.879", "Ge -0.001 6.028 30.527", "Ge -6.032 10.030 31.873", "Ge -6.010 12.011 33.302", "Ge -4.066 8.114 34.875", "Ge -3.799 10.168 36.271", "Ge -2.203 6.168 37.468", "Ge -0.026 9.993 30.462", "Ge 2.022 6.033 31.941", "Ge 2.013 8.049 33.367", "Ge -3.920 12.004 34.624", "Ge -4.042 14.004 36.000", "Ge -1.210 8.295 38.191", "Ge -4.005 6.053 30.491", "Ge 1.957 10.012 31.889", "Ge -2.095 3.999 33.280", "Ge 0.011 0.078 34.796", "Ge 0.062 2.116 36.225", "Ge -2.339 13.780 37.760", "Ge -4.012 10.023 30.482", "Ge -2.023 6.055 31.944", "Ge -2.030 8.030 33.438", "Ge -0.078 3.945 34.606", "Ge -0.122 5.911 36.032", "Ge -5.926 10.801 37.437", "Ge -3.991 14.055 30.525", "Ge -2.008 9.978 31.908", "Ge -1.925 12.002 33.270", "Ge 0.029 8.058 34.825", "Ge 0.100 10.015 36.417", "Ge 1.967 5.280 37.155", "Ni 3.095 8.634 39.692", "Ni -2.247 2.904 40.124", "Ge -6.598 7.987 39.125", "Ge 0.147 2.423 40.828", "Ni -6.157 7.175 42.435", "Ni 0.615 1.540 43.161", "Ge 3.528 7.800 41.950", "Ge -1.731 2.178 43.676", "Ni -3.094 5.468 39.695", "Ni -4.514 8.011 40.343", "Ge -0.934 4.591 39.093", "Ge -2.271 7.292 40.908", "Ni -0.583 3.901 42.495", "Ni -1.793 6.332 43.163", "Ge -2.844 4.540 41.877", "Ge -4.094 7.042 43.650", "Ni -5.825 10.209 39.711", "Ni 1.047 4.676 40.367", "Ge -3.565 9.885 39.184", "Ge -4.652 12.094 40.720", "Ni -2.970 8.851 42.465", "Ni -4.157 11.220 43.079", "Ge -5.332 9.458 41.956", "Ge 1.522 3.786 43.652", "Ni -0.166 7.017 39.842", "Ni -1.299 9.533 40.287", "Ge 2.096 6.549 39.221", "Ge 0.980 8.781 40.874", "Ni 2.642 5.521 42.463", "Ni 1.432 7.948 43.144", "Ge 0.300 6.140 42.010", "Ge -0.908 8.626 43.668", "Ni -2.519 12.136 39.567", "Ni -3.809 14.332 40.331", "Ge -0.286 11.487 39.075", "Ge -5.300 5.755 40.758", "Ni 0.206 10.371 42.417", "Ni -0.932 12.802 43.074", "Ge -2.099 11.117 41.816", "Ge -3.275 13.448 43.619", "Ni -1.884 10.416 37.726", "Ni 3.061 8.699 45.282", "Ni -2.165 3.082 45.933", "Ge -6.627 8.052 44.729", "Ge 0.183 2.424 46.475", "Ni -6.181 7.171 48.081", "Ni 3.070 8.724 50.904", "Ni -2.142 3.105 51.550", "Ni 0.638 1.543 48.737", "Ge -6.627 8.059 50.345", "Ge 3.517 7.818 47.536", "Ge -1.704 2.207 49.292", "Ge 0.184 2.464 52.121", "Ni -6.194 7.193 53.686", "Ni 0.628 1.575 54.348", "Ge 3.508 7.854 53.140", "Ge -1.709 2.236 54.894", "Ni -3.357 5.512 45.270", "Ni -4.542 7.932 45.917", "Ge -1.025 4.827 44.752", "Ge -2.215 7.261 46.469", "Ni -0.576 3.951 48.074", "Ni -3.350 5.516 50.901", "Ni -4.549 7.921 51.549", "Ni -1.767 6.363 48.730", "Ge -1.012 4.848 50.339", "Ge -2.912 4.620 47.529", "Ge -4.103 7.032 49.290", "Ge -2.223 7.279 52.121", "Ni -0.576 3.983 53.686", "Ni -1.780 6.391 54.348", "Ge -2.913 4.644 53.140", "Ge -4.117 7.052 54.894", "Ni -5.758 10.323 45.279", "Ni 1.064 4.686 45.925", "Ge -3.416 9.699 44.712", "Ge -4.613 12.070 46.474", "Ni -2.968 8.778 48.080", "Ni -5.760 10.331 50.900", "Ni 1.063 4.710 51.545", "Ni -4.176 11.183 48.739", "Ge -3.416 9.666 50.344", "Ge -5.306 9.434 47.540", "Ge 1.505 3.814 49.286", "Ge -4.633 12.093 52.121", "Ni -2.984 8.799 53.686", "Ni -4.188 11.206 54.348", "Ge -5.321 9.460 53.140", "Ge 1.501 3.841 54.894", "Ni -0.138 7.110 45.266", "Ni -1.343 9.529 45.934", "Ge 2.203 6.430 44.733", "Ge 0.986 8.853 46.480", "Ni 2.644 5.560 48.079", "Ni -0.140 7.118 50.902", "Ni -1.339 9.524 51.554", "Ni 1.440 7.960 48.741", "Ge 2.201 6.451 50.345", "Ge 0.308 6.215 47.530", "Ge -0.897 8.635 49.294", "Ge 0.986 8.884 52.121", "Ni 2.635 5.588 53.686", "Ni 1.431 7.996 54.348", "Ge 0.297 6.249 53.140", "Ge -0.906 8.657 54.894", "Ni -2.541 11.950 45.259", "Ni -3.741 14.330 45.918", "Ge -0.218 11.276 44.697", "Ge -5.419 5.657 46.475", "Ni 0.235 10.379 48.083", "Ni -2.546 11.936 50.901", "Ni -3.749 14.340 51.548", "Ni -0.966 12.791 48.741", "Ge -0.207 11.271 50.343", "Ge -2.100 11.050 47.533", "Ge -3.305 13.451 49.292", "Ge -5.433 5.674 52.121", "Ni 0.227 10.404 53.686", "Ni -0.977 12.812 54.348", "Ge -2.110 11.065 53.140", "Ge -3.314 13.473 54.894"], "doped": ["Ge -0.010 2.310 7.870", "Ge -2.016 13.998 9.201", "Ge -6.028 7.983 10.614", "Ge -0.008 12.046 12.028", "Ge -4.021 6.027 13.445", "Ge 1.999 10.034 14.863", "Ge -2.014 4.015 16.281", "Ge -0.009 6.323 7.871", "Ge -6.029 9.985 9.201", "Ge -6.028 11.996 10.614", "Ge -4.022 8.034 12.029", "Ge -4.021 10.040 13.445", "Ge -2.015 6.021 14.862", "Ge -2.014 8.027 16.280", "Ge -0.010 10.336 7.871", "Ge 1.997 5.972 9.201", "Ge 1.998 7.983 10.614", "Ge -4.022 12.046 12.028", "Ge -4.021 14.053 13.445", "Ge -2.015 10.034 14.863", "Ge -2.014 12.041 16.281", "Ge -4.023 6.323 7.871", "Ge 1.997 9.985 9.200", "Ge -2.015 3.969 10.614", "Ge 4.005 8.034 12.028", "Ge -0.008 2.014 13.445", "Ge -2.015 14.047 14.862", "Ge -6.027 8.027 16.280", "Ge -4.023 10.336 7.870", "Ge -2.016 5.972 9.201", "Ge -2.015 7.983 10.614", "Ge -0.009 4.020 12.028", "Ge -0.008 6.027 13.445", "Ge -6.028 10.034 14.863", "Ge 1.999 4.015 16.281", "Ge -4.023 14.349 7.871", "Ge -2.016 9.985 9.201", "Ge -2.015 11.996 10.614", "Ge -0.008 8.034 12.028", "Ge -0.008 10.040 13.445", "Ge 1.998 6.021 14.862", "Ge 1.999 8.027 16.280", "H -0.009 3.816 7.605", "H -0.009 1.657 6.488", "H -0.009 5.671 6.489", "H -0.009 7.829 7.607", "H -0.009 11.842 7.606", "H -0.010 9.683 6.488", "H -4.023 7.829 7.607", "H -4.023 5.671 6.488", "H -4.023 11.842 7.605", "H -4.022 9.683 6.488", "H -4.022 13.697 6.488", "H -4.022 15.855 7.607", "Ge 4.006 8.027 17.698", "Ge -0.008 2.008 19.116", "Ge -2.013 14.049 20.537", "Ge -6.027 8.030 21.957", "Ge -0.006 12.039 23.369", "Ge -4.023 6.019 24.785", "Ge 2.003 10.037 26.222", "Ge -2.017 4.021 27.642", "Ge 4.008 8.022 29.046", "Ge -0.008 4.016 17.700", "Ge -0.007 6.023 19.118", "Ge -6.027 10.033 20.534", "Ge 2.000 4.013 21.952", "Ge -4.020 8.032 23.376", "Ge -4.018 10.040 24.797", "Ge -2.018 6.013 26.201", "Ge -2.011 8.021 27.608", "Ge -0.012 4.030 29.067", "Ge -0.007 8.028 17.698", "Ge -0.007 10.034 19.116", "Ge 2.000 6.023 20.537", "Ge 2.000 8.029 21.957", "Ge -4.019 12.039 23.369", "Ge -4.019 14.043 24.787", "Ge -2.007 10.042 26.212", "Ge -2.008 12.050 27.636", "Ge -0.008 8.002 29.024", "Ge -0.007 12.042 17.700", "Ge -4.020 6.023 19.118", "Ge 1.999 10.033 20.535", "Ge -2.013 4.015 21.951", "Ge 4.007 8.030 23.378", "Ge -0.006 2.014 24.797", "Ge -2.014 14.048 26.207", "Ge -6.029 8.030 27.621", "Ge -0.010 12.046 29.069", "Ge -4.021 8.028 17.697", "Ge -4.020 10.033 19.116", "Ge -2.013 6.024 20.537", "Ge -2.012 8.030 21.958", "Ge -0.007 4.013 23.369", "Ge -0.007 6.016 24.790", "Ge -6.026 10.045 26.218", "Ge 2.002 4.023 27.650", "Ge -4.015 8.034 29.021", "Ge -4.020 12.041 17.700", "Ge -4.020 14.048 19.118", "Ge -2.013 10.033 20.534", "Ge -2.013 12.038 21.951", "Ge -0.005 8.029 23.378", "Ge -0.001 10.038 24.795", "Ge 2.002 6.012 26.206", "Ge 2.006 8.013 27.622", "Ge -4.008 12.052 29.065", "Ge -0.032 2.005 30.455", "Ge -5.980 6.054 31.915", "Ge -6.012 8.087 33.331", "Ge -0.014 12.003 34.809", "Ge -4.320 6.018 36.190", "Ge -1.768 1.860 37.881", "Ge -0.005 6.037 30.504", "Ge -6.036 10.031 31.839", "Ge -6.010 12.017 33.258", "Ge -4.081 8.113 34.856", "Ge -3.768 10.188 36.238", "Ge -2.225 6.191 37.463", "Ge -0.026 9.993 30.435", "Ge 2.024 6.044 31.911", "Ge 2.014 8.056 33.350", "Ge -3.924 12.003 34.573", "Ge -4.021 13.987 35.969", "Ge -1.173 8.290 38.176", "Ge -4.004 6.056 30.465", "Ge 1.958 10.013 31.861", "Ge -2.101 4.000 33.250", "Ge 0.022 0.074 34.774", "Ge 0.030 2.143 36.184", "Ge -2.330 13.752 37.740", "Ge -4.013 10.024 30.454", "Ge -2.027 6.062 31.923", "Ge -2.034 8.037 33.422", "Ge -0.075 3.967 34.561", "Ge -0.155 5.909 36.013", "As -5.932 10.840 37.379", "Ge -3.991 14.059 30.495", "Ge -2.009 9.978 31.879", "Ge -1.920 12.001 33.237", "Ge 0.030 8.062 34.807", "Ge 0.104 10.015 36.403", "Ge 1.960 5.335 37.115", "Ni 3.111 8.614 39.670", "Ni -2.251 2.907 40.105", "Ge -6.600 7.946 39.120", "Ge 0.155 2.415 40.806", "Ni -6.153 7.175 42.416", "Ni 0.622 1.540 43.135", "Ge 3.529 7.800 41.942", "Ge -1.724 2.184 43.663", "Ni -3.096 5.472 39.684", "Ni -4.519 7.994 40.327", "Ge -0.932 4.609 39.097", "Ge -2.258 7.290 40.888", "Ni -0.577 3.899 42.476", "Ni -1.795 6.337 43.153", "Ge -2.838 4.541 41.864", "Ge -4.093 7.043 43.635", "Ni -5.817 10.209 39.635", "Ni 1.038 4.674 40.388", "Ge -3.508 9.840 39.235", "Ge -4.660 12.086 40.711", "Ni -2.970 8.852 42.438", "Ni -4.160 11.216 43.052", "Ge -5.340 9.465 41.909", "Ge 1.522 3.783 43.642", "Ni -0.140 7.024 39.837", "Ni -1.269 9.541 40.271", "Ge 2.112 6.506 39.240", "Ge 1.005 8.783 40.873", "Ni 2.644 5.516 42.462", "Ni 1.437 7.953 43.140", "Ge 0.298 6.150 42.011", "Ge -0.909 8.632 43.654", "Ni -2.534 12.126 39.556", "Ni -3.802 14.318 40.343", "Ge -0.292 11.501 39.057", "Ge -5.301 5.742 40.745", "Ni 0.212 10.376 42.405", "Ni -0.931 12.805 43.059", "Ge -2.093 11.114 41.805", "Ge -3.274 13.449 43.605", "Ni -1.890 10.414 37.716", "Ni 3.066 8.703 45.269", "Ni -2.164 3.083 45.920", "Ge -6.625 8.054 44.712", "Ge 0.186 2.425 46.469", "Ni -6.178 7.170 48.073", "Ni 3.071 8.725 50.900", "Ni -2.142 3.107 51.545", "Ni 0.641 1.545 48.730", "Ge -6.626 8.060 50.340", "Ge 3.521 7.820 47.526", "Ge -1.703 2.208 49.287", "Ge 0.184 2.465 52.120", "Ni -6.194 7.193 53.686", "Ni 0.628 1.575 54.348", "Ge 3.508 7.854 53.140", "Ge -1.709 2.236 54.894", "Ni -3.356 5.515 45.257", "Ni -4.541 7.933 45.900", "Ge -1.024 4.829 44.738", "Ge -2.214 7.264 46.458", "Ni -0.575 3.951 48.066", "Ni -3.349 5.517 50.898", "Ni -4.550 7.923 51.544", "Ni -1.767 6.364 48.722", "Ge -1.012 4.849 50.333", "Ge -2.911 4.621 47.519", "Ge -4.101 7.033 49.285", "Ge -2.224 7.280 52.120", "Ni -0.576 3.983 53.686", "Ni -1.780 6.391 54.348", "Ge -2.913 4.644 53.140", "Ge -4.117 7.052 54.894", "Ni -5.755 10.321 45.269", "Ni 1.063 4.688 45.916", "Ge -3.417 9.700 44.692", "Ge -4.613 12.070 46.465", "Ni -2.967 8.779 48.071", "Ni -5.758 10.332 50.897", "Ni 1.063 4.713 51.539", "Ni -4.174 11.184 48.731", "Ge -3.416 9.667 50.338", "Ge -5.304 9.434 47.529", "Ge 1.506 3.815 49.280", "Ge -4.632 12.094 52.120", "Ni -2.984 8.799 53.686", "Ni -4.188 11.206 54.348", "Ge -5.321 9.460 53.140", "Ge 1.501 3.841 54.894", "Ni -0.136 7.115 45.254", "Ni -1.344 9.532 45.917", "Ge 2.206 6.430 44.727", "Ge 0.988 8.855 46.469", "Ni 2.646 5.561 48.069", "Ni -0.139 7.120 50.898", "Ni -1.339 9.526 51.548", "Ni 1.442 7.962 48.731", "Ge 2.201 6.453 50.339", "Ge 0.308 6.217 47.521", "Ge -0.895 8.635 49.288", "Ge 0.986 8.885 52.120", "Ni 2.635 5.588 53.686", "Ni 1.431 7.996 54.348", "Ge 0.297 6.249 53.140", "Ge -0.906 8.657 54.894", "Ni -2.541 11.949 45.245", "Ni -3.736 14.334 45.906", "Ge -0.215 11.278 44.683", "Ge -5.418 5.658 46.464", "Ni 0.236 10.380 48.072", "Ni -2.546 11.936 50.896", "Ni -3.750 14.343 51.542", "Ni -0.965 12.791 48.731", "Ge -0.206 11.272 50.337", "Ge -2.099 11.050 47.522", "Ge -3.304 13.452 49.286", "Ge -5.434 5.674 52.120", "Ni 0.227 10.404 53.686", "Ni -0.977 12.812 54.348", "Ge -2.110 11.065 53.140", "Ge -3.314 13.473 54.894"]}, "notes_on_the_results": {"warnings": ["In r²SCAN the Fermi level of the clean and doped cells lies at or past a band edge of Ge. Carriers then limit the shift, which depends on the method's gap and the slab's thickness.", "In HSE06 the Fermi level of the clean cell lies at or past a band edge of Ge. Carriers then limit the shift, which depends on the method's gap and the slab's thickness.", "In r²SCAN a site about halfway to the interior of Ge differs from the like site there by −0.23 eV, so that reference depends on its depth or its neighbours."]}, "run_times": ["r²SCAN relaxation in our DFT code, 31 runs (265 to 266 atoms): 608 to 1,522 s each on 32 vCPUs (AMD EPYC).", "search of the dopant's sites with the learned potential PET-MAD (265 atoms): 1,913 s on 16 vCPUs (AMD EPYC).", "r²SCAN single point in our DFT code, 14 runs (2 to 265 atoms): 5 to 848 s each on 16 vCPUs (AMD EPYC).", "r²SCAN single point in our DFT code, 13 runs (265 atoms): 443 to 999 s each on 32 vCPUs (AMD EPYC).", "HSE06 single point in our DFT code, 12 runs (265 atoms): 595 to 2,292 s each on 60 vCPUs (AMD EPYC, Intel Xeon).", "r²SCAN band edges of a bulk crystal in our DFT code, 2 runs (2 atoms): 6 to 7 s each on 16 vCPUs (AMD EPYC).", "HSE06 band edges of a bulk crystal in our DFT code (2 atoms): 9 s on 16 vCPUs (AMD EPYC)."]}